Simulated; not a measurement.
{"formula": "NiIr2F9", "space_group": "P321", "property": "band gap", "method": {"name": "HSE06, without phonons or spin–orbit coupling", "program": "dft", "known_error": "In our tests on 44 magnetic insulators of 3d metals, HSE06 missed the measured gap, mostly an edge of absorption, by 0.7 eV on average, and was usually too wide."}, "notes": ["Those differ slightly, which adds to the error of any difference between the runs, and can by itself fail a check.", "HSE06's band edges were sought on its k-mesh, at points where the ground state's bands lie at or near their edges, and where its own levels pointed to a narrower gap. So a place that symmetry doesn't fix is usually taken from those bands, and is only rough.", "HSE06 can hold up moments and open a false gap in a compound that is really a metal, as many with one d electron or a mixed valence are.", "HSE06 with spin–orbit coupling isn't set up here for magnets.", "Spin–orbit coupling, which is left out, may change this gap.", "An atomic sphere holds only a third to three quarters of a 4d or 5d ion's spin.", "Coordinates of k are in the reciprocal axes of the conventional cell.", "The remaining notes are on the crystal's structure and ground state.", "r²SCAN+U can choose the wrong magnetic order, or give one to a crystal that really has none."], "caution": "Some of these results are doubtful; see the notes after them.", "structure": {"cell": {"a": 4.969, "c": 7.185}, "sites": [["Ni", "1a", 0, 0, 0], ["Ir", "2d", "1/3", "2/3", 0.3376], ["F", "3f", 0.6522, 0, 0.5], ["F", "6g", 0.0382, 0.3358, 0.1769]], "relaxed_in": "r²SCAN+U (U = 2.4 eV on Ni)", "starting_structure": "a calculated one, made by putting other elements into a structure from the Materials Project or the Crystallography Open Database and relaxing it with the learned potential PET-OMat"}, "values": {"band_gap_eV": 0.45, "gap_type": "direct", "valence_top_at": "near k = (0.33, 0.33, 0.25)", "conduction_bottom_at": "near k = (0.33, 0.33, 0.25)", "least_direct_gap_eV": 0.45, "band_gap_with_spin_orbit_eV": null, "sizes_of_the_largest_moments_within_atomic_spheres_μB": {"Ni": 1.77, "Ir": 0.4}}, "ground_state": {"method": "r²SCAN+U", "program": "dft", "energy_above_hull_meV_per_atom": 56, "band_gap_eV": 0.0, "band_gap_with_spin_orbit_eV": 0.0, "magnetic_order": "ferrimagnetic"}, "notes_on_the_results": {"notes": ["Both edges belong to the majority spin.", "HSE06's state is the lower of two that were found with the d or f orbitals filled differently, by 1 meV per atom.", "The remaining notes are on the crystal's structure and ground state.", "The ground state's Fermi level lies about 0.2 eV below a gap of about 1.9 eV, with 1 hole between them for every 12 atoms.", "The crystal comes out as a metal with its U, which suits insulators: a U favours moments, and an order of charges or orbitals that would open a gap can be missed.", "Spin–orbit coupling takes the ground state's density of states at the Fermi level from 0.28 to 0.44 per eV per atom."]}, "run_times": {"this_property": ["HSE06 single point with band energies, 3 runs (12 atoms, 144 k-points, spin-polarised): from 2.5 min (bands at 1 k-point) to 12 min (bands at 20 k-points) on 16 vCPUs (AMD EPYC), summing to 18 min.", "PBEsol+U single point, 5 runs (12 atoms, 18 k-points, spin-polarised): 7 to 11 s each on 4 vCPUs (AMD EPYC), summing to 46 s.", "PBEsol+U search for the lowest filling of the orbitals (12 atoms, 18 k-points, spin-polarised, light settings): 53 s on 4 vCPUs (AMD EPYC).", "PBEsol+U single point (12 atoms, 18 k-points, spin-polarised): 10 s on 4 vCPUs (AMD EPYC).", "Together these used 4.8 vCPU-hours."]}}